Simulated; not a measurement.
{"material": "amorphous SiO₂/largely crystalline HfO₂ with an oxide layer of 50% Ba and 50% Ga", "family": "dipole layers between amorphous silica and largely crystalline hafnia", "design": {"dopant": "Ga", "codopant": "Ba", "share": 50}, "added_cations_1e14_per_cm2": {"Ba": 3.63, "Ga": 3.63}, "method": "Learned potentials made this structure. NEP89 quenched the two films, and PET-MAD relaxed them, and then, with every mass set to 25 u, melted the middle of the stack at 5000 K, held it at 3200 K for 4.5 ps, cooled it to 1400 K in 9 ps and then to 100 K, and relaxed it. r²SCAN at 500 eV (PAW, Γ point, dipole correction) then relaxed it for up to 12 steps, towards 0.12 eV/Å. Atoms tagged 0 stayed where the potentials put them, and those tagged 2 moved as one body. The undoped stacks' and crystalline oxides' values were calculated beforehand in the DFT code, with the same PAW files. A threshold shift is the vacuum step of a blank, which is the same stack with a layer of HfO₂, less this stack's.", "check_against_measurements": "This method missed its check: for six elements, differences between mean shifts were 0.32 V off, where 0.25 was allowed and predicting no change gives 0.44. That supports a large change's direction, and not its size. The other quantities are unchecked. No measured shift was compared for Ba. No measured shift was compared for Ga.", "limits": "There is no silicon channel, gate metal or fixed charge, and the layer was put at the interface by hand. The potentials have no explicit long-range electrostatics. PET-MAD's energies favour large dipoles more than r²SCAN's do, so it probably exaggerates differences between layers. The slab's free faces can set its gap. The melt's height is fixed by an assumed volume for each oxide, which the added thickness mostly repeats.", "note": "This is one small glass. Its step scatters from glass to glass by 0.6 to 1.2 V, depending on the layer, so only the mean of many is a prediction. A state's shares are as the DFT code divides it among the atoms, and another division would give other shares.", "zero_of_the_shifts": "The blank only adds HfO₂ to HfO₂, which should shift nothing, yet its vacuum step lies 0.26 ± 0.05 V from that of the stack with no layer, for an unknown cause. So the zero of these shifts is unsure by about that much, and those from the blank were mostly more negative than the measured ones.", "threshold_shift_of_all_cells_V": {"mean": -0.695, "standard_error": 0.082, "cells": 128, "mean_from_the_stack_with_no_layer": -0.43}, "r2SCAN": {"vacuum_step_hafnia_less_silica_eV": -0.325, "slab_gap_eV": 3.846, "highest_filled_state_shares": {"Si": 0.01, "O": 0.94, "Hf": 0.04, "Ba": 0.02, "Ga": 0.0}, "lowest_empty_state_shares": {"Si": 0.07, "O": 0.61, "Hf": 0.11, "Ba": 0.08, "Ga": 0.13}, "threshold_shift_V": -1.541, "largest_force_left_eV_per_angstrom": 0.244, "dopants": {"Ba": {"effective_coordination_number": 5.46, "oxygen_bond_angstrom": 2.729, "share_of_its_oxygens_on_Si": 0.71, "share_of_its_oxygens_on_Hf": 0.29}, "Ga": {"effective_coordination_number": 4.31, "oxygen_bond_angstrom": 1.885, "share_of_its_oxygens_on_Si": 0.5, "share_of_its_oxygens_on_Hf": 0.5}}, "Si_O_Si_bridges": 41, "oxygens_on_one_Si": 14, "O_O_bonds": 0}, "structure_from_the_learned_potentials": {"cell_angstrom": [10.5, 10.5, 29.0], "elements": "Si O O O O Si O Si O O O O O O O O Si O O O O Si Si O Si Si Si Si O O O O O O O O O Si O O O Si Si O O O Si O Si Si Si Si O O Si O O O O O O O Si Si O O Si Si O Si O O O O O O O Hf O O O O O O Hf Hf Hf Hf Hf Hf Hf O O Hf Hf Hf Hf Hf Hf Hf Hf Hf Hf O O O O O Hf O O O Hf O O Hf O O O O O O O O O O O O O Hf O O Hf O O O O O Hf O O O O O Ba O Ga O Ba Ba O O O O O Ga O Ga O O Ba Ga", "tags": "000001100110010111111111100010001000000110111110011101001001010011111110221112121112121112222121111112212212211121221112221222122211222211122112111111111111111111", "positions_angstrom": [[9.438, 1.567, 7.262], [3.667, 6.087, 7.421], [10.252, 8.343, 5.641], [7.912, 2.169, 7.415], [0.241, 3.894, 8.543], [2.622, 1.528, 15.425], [4.938, 7.817, 15.385], [0.986, 3.529, 7.17], [6.335, 0.138, 7.176], [5.357, 6.503, 9.41], [5.421, 0.741, 11.265], [3.45, 8.221, 8.945], [4.907, 9.695, 5.284], [5.455, 3.892, 13.548], [9.073, 8.654, 8.141], [3.657, 2.593, 14.701], [0.411, 7.001, 11.528], [10.475, 4.005, 13.259], [1.547, 7.651, 12.369], [4.888, 9.776, 13.273], [7.504, 9.849, 12.203], [6.172, 7.12, 10.661], [10.242, 9.0, 16.716], [10.232, 9.715, 15.281], [10.232, 5.002, 9.604], [6.342, 1.71, 7.532], [2.511, 9.424, 8.354], [1.383, 8.343, 5.845], [1.384, 1.358, 14.328], [2.467, 2.821, 7.292], [5.47, 8.047, 7.225], [5.261, 2.635, 6.715], [7.879, 4.431, 12.921], [9.355, 0.16, 6.481], [1.267, 4.969, 6.496], [10.402, 2.577, 6.406], [9.43, 6.233, 8.881], [3.481, 10.419, 5.696], [10.253, 1.352, 8.656], [1.683, 10.184, 9.522], [5.49, 8.498, 11.173], [2.72, 5.62, 6.175], [6.372, 4.443, 12.354], [9.311, 4.287, 10.745], [5.959, 1.922, 9.074], [6.127, 5.999, 11.862], [5.062, 3.377, 15.074], [7.583, 8.795, 5.896], [6.082, 9.27, 6.361], [6.318, 1.951, 10.622], [5.859, 9.852, 12.008], [9.061, 7.691, 9.42], [2.229, 6.995, 5.411], [1.413, 1.829, 10.896], [9.071, 9.065, 6.552], [2.196, 9.582, 5.126], [7.844, 1.657, 11.045], [1.453, 8.596, 7.451], [3.56, 4.339, 5.508], [7.638, 7.562, 10.178], [3.37, 10.364, 7.337], [9.93, 0.133, 11.001], [4.518, 7.212, 8.234], [3.714, 2.834, 6.195], [10.425, 3.822, 18.121], [10.188, 8.062, 10.508], [8.658, 0.557, 11.933], [9.384, 4.688, 12.347], [5.037, 4.716, 15.932], [0.555, 0.86, 9.993], [5.969, 3.456, 11.126], [3.457, 1.497, 5.265], [0.25, 9.798, 21.847], [3.755, 2.025, 22.056], [9.642, 6.343, 12.415], [1.984, 6.846, 16.471], [7.288, 3.265, 18.354], [7.253, 0.552, 23.436], [5.494, 3.349, 20.23], [7.249, 9.798, 21.849], [2.725, 5.31, 14.395], [3.918, 8.617, 18.258], [3.876, 3.412, 18.208], [5.501, 6.959, 23.867], [7.251, 4.713, 19.747], [3.753, 0.551, 23.435], [8.745, 7.329, 18.499], [2.153, 7.406, 18.354], [5.515, 7.289, 18.627], [2.001, 8.39, 22.332], [9.002, 3.143, 22.352], [9.0, 4.517, 23.821], [2.003, 1.702, 23.871], [0.115, 9.963, 19.568], [5.502, 8.389, 22.332], [7.304, 10.021, 19.622], [9.157, 2.24, 18.534], [5.467, 2.14, 18.605], [3.742, 6.228, 15.73], [3.755, 4.736, 19.699], [3.895, 9.913, 19.772], [7.251, 5.809, 23.446], [3.751, 5.809, 23.446], [5.49, 5.87, 20.049], [9.001, 6.958, 23.867], [5.5, 9.763, 23.799], [0.204, 6.665, 18.558], [1.999, 4.517, 23.82], [5.503, 3.141, 22.352], [1.888, 2.254, 16.655], [7.043, 8.562, 18.208], [8.912, 0.721, 19.925], [0.251, 5.808, 23.445], [7.056, 0.841, 17.975], [3.75, 4.549, 21.867], [0.252, 0.552, 23.435], [3.914, 6.121, 17.99], [0.602, 1.263, 18.885], [3.407, 0.11, 15.566], [0.25, 4.55, 21.865], [5.501, 4.517, 23.82], [7.252, 4.551, 21.866], [2.001, 3.402, 20.085], [0.252, 2.027, 22.056], [9.004, 9.762, 23.8], [2.0, 6.958, 23.865], [7.172, 6.073, 18.113], [3.752, 7.273, 22.05], [0.251, 7.272, 22.048], [9.002, 8.388, 22.332], [8.885, 5.896, 19.996], [9.049, 3.4, 20.238], [2.003, 3.141, 22.352], [9.003, 1.701, 23.874], [7.251, 7.272, 22.049], [7.254, 2.027, 22.057], [2.134, 5.96, 19.873], [9.306, 9.619, 17.918], [0.238, 4.947, 19.76], [5.504, 1.702, 23.874], [2.003, 9.764, 23.8], [1.968, 8.96, 20.097], [8.98, 8.602, 20.172], [3.747, 9.797, 21.847], [0.484, 4.892, 15.72], [9.452, 7.558, 16.464], [10.134, 1.021, 14.866], [6.706, 10.047, 15.361], [7.716, 7.882, 14.539], [2.251, 9.982, 12.491], [5.618, 0.63, 19.991], [5.96, 2.296, 15.884], [9.085, 1.054, 13.376], [9.064, 1.733, 16.238], [1.085, 9.093, 17.659], [7.312, 1.057, 16.148], [0.91, 5.711, 10.545], [4.905, 9.65, 15.146], [3.546, 1.0, 18.67], [5.526, 8.6, 20.238], [2.382, 3.779, 12.381], [2.18, 2.278, 18.494]]}, "structure_after_r2SCAN": {"cell_angstrom": [10.5, 10.5, 29.0], "elements": "Si O O O O Si O Si O O O O O O O O Si O O O O Si Si O Si Si Si Si O O O O O O O O O Si O O O Si Si O O O Si O Si Si Si Si O O Si O O O O O O O Si Si O O Si Si O Si O O O O O O O Hf O O O O O O Hf Hf Hf Hf Hf Hf Hf O O Hf Hf Hf Hf Hf Hf Hf Hf Hf Hf O O O O O Hf O O O Hf O O Hf O O O O O O O O O O O O O Hf O O Hf O O O O O Hf O O O O O Ba O Ga O Ba Ba O O O O O Ga O Ga O O Ba Ga", "tags": "000001100110010111111111100010001000000110111110011101001001010011111110221112121112121112222121111112212212211121221112221222122211222211122112111111111111111111", "positions_angstrom": [[9.438, 1.567, 7.262], [3.667, 6.087, 7.421], [10.252, 8.343, 5.641], [7.912, 2.169, 7.415], [0.241, 3.894, 8.543], [2.721, 2.026, 15.127], [5.262, 8.376, 15.566], [0.986, 3.529, 7.17], [6.335, 0.138, 7.176], [5.386, 6.567, 9.419], [5.561, 1.066, 11.421], [3.45, 8.221, 8.945], [4.907, 9.695, 5.284], [5.58, 3.988, 13.28], [9.073, 8.654, 8.141], [3.789, 3.153, 14.645], [0.638, 7.06, 11.413], [10.468, 3.943, 13.404], [1.805, 7.754, 12.16], [5.057, 9.719, 13.201], [7.622, 10.04, 12.119], [6.194, 7.316, 10.608], [10.422, 9.896, 16.284], [10.617, 10.63, 14.881], [10.317, 5.043, 9.585], [6.342, 1.71, 7.532], [2.511, 9.424, 8.354], [1.383, 8.343, 5.845], [1.659, 1.976, 13.863], [2.467, 2.821, 7.292], [5.47, 8.047, 7.225], [5.261, 2.635, 6.715], [7.99, 4.755, 12.858], [9.355, 0.16, 6.481], [1.267, 4.969, 6.496], [10.402, 2.577, 6.406], [9.43, 6.233, 8.881], [3.481, 10.419, 5.696], [10.253, 1.352, 8.656], [1.728, 10.23, 9.506], [5.609, 8.798, 10.934], [2.72, 5.62, 6.175], [6.522, 4.687, 12.206], [9.518, 4.318, 10.809], [5.872, 1.949, 9.047], [6.134, 6.25, 11.853], [5.215, 3.891, 14.887], [7.583, 8.795, 5.896], [6.082, 9.27, 6.361], [6.446, 2.13, 10.525], [5.971, 10.058, 11.93], [9.114, 7.704, 9.421], [2.229, 6.995, 5.411], [1.507, 1.992, 10.766], [9.071, 9.065, 6.552], [2.196, 9.582, 5.126], [7.979, 1.662, 10.646], [1.453, 8.596, 7.451], [3.56, 4.339, 5.508], [7.711, 7.601, 10.19], [3.37, 10.364, 7.337], [10.093, 0.214, 11.047], [4.518, 7.212, 8.234], [3.714, 2.834, 6.195], [10.633, 4.462, 17.658], [10.25, 8.08, 10.491], [8.74, 0.762, 11.778], [9.537, 4.744, 12.39], [5.37, 5.374, 15.436], [0.653, 0.939, 9.964], [6.331, 3.705, 10.918], [3.457, 1.497, 5.265], [0.437, 10.508, 21.377], [3.941, 2.735, 21.585], [10.048, 6.324, 12.459], [2.225, 7.751, 15.943], [7.48, 4.021, 17.909], [7.44, 1.262, 22.966], [5.656, 4.084, 19.746], [7.436, 10.508, 21.379], [2.812, 5.709, 14.234], [4.067, 9.324, 17.792], [4.013, 4.104, 17.712], [5.688, 7.669, 23.397], [7.434, 5.458, 19.267], [3.939, 1.261, 22.964], [8.981, 8.044, 18.041], [2.301, 8.131, 17.91], [5.706, 8.036, 18.011], [2.188, 9.1, 21.861], [9.189, 3.853, 21.881], [9.187, 5.227, 23.35], [2.19, 2.412, 23.401], [0.31, 10.703, 19.178], [5.689, 9.099, 21.861], [7.509, 10.728, 19.192], [9.314, 2.888, 18.12], [5.664, 2.851, 18.129], [3.897, 6.777, 15.419], [3.931, 5.44, 19.23], [4.093, 10.608, 19.318], [7.438, 6.519, 22.976], [3.938, 6.519, 22.975], [5.676, 6.602, 19.442], [9.188, 7.668, 23.396], [5.687, 10.473, 23.328], [0.396, 7.227, 17.944], [2.186, 5.227, 23.35], [5.689, 3.851, 21.882], [1.861, 2.634, 16.315], [7.276, 9.291, 17.725], [9.095, 1.428, 19.588], [0.438, 6.518, 22.974], [7.38, 1.604, 17.634], [3.936, 5.259, 21.396], [0.439, 1.262, 22.964], [4.008, 6.761, 17.51], [0.787, 2.007, 18.619], [3.486, 0.579, 15.147], [0.437, 5.26, 21.395], [5.688, 5.227, 23.35], [7.439, 5.261, 21.395], [2.192, 4.114, 19.636], [0.439, 2.737, 21.586], [9.191, 10.472, 23.329], [2.187, 7.668, 23.395], [7.438, 6.812, 17.562], [3.938, 7.983, 21.58], [0.437, 7.982, 21.578], [9.189, 9.098, 21.862], [9.09, 6.628, 19.522], [9.24, 4.126, 19.771], [2.19, 3.851, 21.881], [9.189, 2.411, 23.403], [7.438, 7.982, 21.578], [7.44, 2.737, 21.587], [2.296, 6.671, 19.42], [9.485, 10.558, 17.45], [0.421, 5.603, 19.285], [5.691, 2.412, 23.404], [2.189, 10.474, 23.33], [2.166, 9.624, 19.655], [9.199, 9.307, 19.683], [3.934, 10.507, 21.376], [0.52, 5.822, 15.424], [9.656, 8.443, 16.016], [10.315, 1.997, 14.362], [6.822, 10.7, 15.065], [7.638, 8.28, 14.489], [2.188, 10.128, 12.701], [5.8, 1.326, 19.501], [6.032, 2.849, 15.833], [9.012, 1.572, 13.11], [9.202, 2.499, 15.81], [1.206, 9.807, 17.318], [7.541, 1.687, 15.788], [1.06, 5.791, 10.385], [5.07, 10.178, 15.047], [3.73, 1.692, 18.221], [5.719, 9.288, 19.725], [2.533, 3.959, 12.31], [2.341, 2.951, 18.083]]}, "run_times": ["melt and quench of 2 cells with the learned potential PET-MAD, 64 runs (162 atoms): 2,363 to 5,085 s each on 4 vCPUs (AMD EPYC, Intel Xeon).", "r²SCAN relaxation, 128 runs (162 atoms): 105 to 721 s each on 16 vCPUs (AMD EPYC, Intel Xeon).", "HSE06 single point, 4 runs (162 atoms): 420 to 1,134 s each on 16 vCPUs (AMD EPYC, Intel Xeon)."]}